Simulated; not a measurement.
{"formula": "LaRu3Si7", "space_group": "R-3c", "property": "optical response and colour of a metal", "method": {"name": "r²SCAN", "program": "dft", "known_error": "In our tests on 21 metals, its reflectance near 633 nm missed the measured one by 4 percentage points in the median, but by 19 to 28 in copper, TiN and AuAl₂, and in an earlier test by 38 in VN."}, "notes": ["The spectrum is that of independent particles, without local fields or spin–orbit coupling. The free electrons' damping isn't calculated, but taken as 0.1 eV. The transitions between bands are smeared by 0.1 eV, and their lifetimes, which would smooth peaks and dips, are left out.", "A reflectance is a flat surface's at normal incidence, and the colour is that of its mirror reflection in daylight. They and ε are means over polarisations. The film is free-standing and has that mean ε, and the sunlight is AM1.5G. The sphere is far smaller than the wavelength, and a value for a range is a mean over photon energy.", "r²SCAN misplaces the f levels of La, so the transitions from or to them are unreliable.", "The lowest plasmon is taken as the first energy at which ε₁ rises through zero with an ε₂ under 2, or under 5 if that zero is sharp. The strongest peak of energy loss can lie far higher. Over 8 eV ε₁ often grazes zero, so the plasmon can be many eV wide, and another zero could have counted. Its energy hasn't been tested against measurement."], "structure": {"cell": {"a": 7.675, "c": 20.108}, "sites": [["La", "6b", 0, 0, 0], ["Ru", "18e", 0.33, 0, 0.25], ["Si", "6a", 0, 0, 0.25], ["Si", "36f", 0.0056, 0.1954, 0.1404]], "relaxed_in": "r²SCAN", "starting_structure": "a calculated one from the Alexandria database"}, "values": {"unscreened_plasma_energy_of_free_electrons_eV": 2.25, "least_unscreened_plasma_energy_over_polarisations_eV": 2.09, "polarisation_of_plasmon_and_onset": "across c", "lowest_plasmon_eV": 17.72, "interband_onset_eV": null, "reflectance_percent": {"450 nm": 47, "550 nm": 45, "633 nm": 44, "650 nm": 43}, "permittivity_at_633_nm": {"ε1": 17, "ε2": 14}, "interband_ε2": {"0.5 eV": 54, "0.75 eV": 34, "1 eV": 24, "1.25 eV": 16, "1.5 eV": 8.4, "2 eV": 15, "3 eV": 18, "5 eV": 18}, "colour_CIELAB": {"L*": 73, "a*": 0, "b*": -1, "C*": 1}, "sunlight_absorbed_by_an_opaque_piece_percent": 53, "daylight_through_a_10_nm_film_percent": 25, "width_of_hyperbolic_range_eV": 0.0, "absorption_of_a_small_sphere_in_water_um2_per_um3": {"400 to 700 nm": 8.3, "700 to 1350 nm": 6.5}, "mean_interband_ε2_from_800_to_2500_nm": 26}, "ground_state": {"method": "r²SCAN", "program": "dft", "energy_above_hull_meV_per_atom": 132, "magnetic_order": "none"}, "notes_on_the_results": {"notes": ["The free electrons' plasma energy is 2.25 eV (2.3 across c and 2.1 along c). The plasmon is given for light polarised across c, where the crystal conducts best. That polarisation's ε₁ first rises through zero at 0.98 eV, but with an ε₂ of 27 that is too damped to count as a plasmon. The lowest zero that is sharp, or has little loss, is the plasmon at 17.72 eV.", "Up to 8 eV, the mean ε₂ of the transitions between bands has a local peak of 18 at 5.0 eV. For light polarised across c, the ε₂ of the transitions between bands is already over 1 at 0.3 eV, the lowest energy that is looked at, so no onset is given. A clear window, in which it stays under 1 just above the plasmon, is looked for only where the plasmon lies under 5 eV.", "At 633 nm, depending on the polarisation, it reflects 43% across c and 47% along c, a contrast of 4 points.", "Between 0.5 and 5 eV, a small sphere of it in water absorbs with its most prominent peak at 1.40 eV, where its cross-section for each volume is 11 μm² per μm³ and ε is 0.32 + 9.9i for the polarisation that absorbs most. By 5 eV that cross-section has risen further, to 27. The sphere's plasmon needs ε₁ near −3.5 and a small ε₂.", "From 1.04 eV to 1.39 eV, ε₁ is negative for one polarisation and positive for another, and that is the widest of several such stretches. But to count as hyperbolic it has to be larger in size than ε₂ in both, and no such range is 0.05 eV wide. Within that stretch it comes nearest at 1.28 eV, where ε is −2.9 + 16i across c and 7.2 + 14i along c."]}, "run_times": {"this_property": ["r²SCAN single point with independent-particle optics (22 atoms, 6×6×6 k-mesh, 245 bands, k·p interpolation between the k-points): 88 s on 16 vCPUs (AMD EPYC)."]}}